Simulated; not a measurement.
{"formula": "AgInO2", "space_group": "R-3m", "property": "point defect", "of": {"defect": "Ni on In's site"}, "method": {"name": "HSE06 supercell at one k-point, with the atoms held where r²SCAN left them after a search in PBEsol, and corrected for its size", "program": "VASP 6.6.1, with our DFT code for the band gap and the permittivities, and pydefect 0.10.1 for the correction", "known_error": "Twelve levels of V to Ni in five semiconductors, none an oxide or halide, lay 0.2 eV too near the valence band on average and up to 0.75."}, "notes": ["Charges from +1 to −3 were calculated, in a supercell of 64 atoms whose images lie 9.9 Å apart. There, at one k-point, VASP relaxed 20 defect structures with PBEsol, and then, with r²SCAN, the best at each charge that the defect held. A relaxation stops, often at its first step in the second functional, once it is predicted to gain under 4 meV more in the first or 8 meV in the second, and that gain is counted. One that runs out of steps may have up to 50 meV left. The size correction (after Kumagai and Oba) uses a static permittivity of 7.4 to 9.0 by axis.", "Where Ni has a partly filled d or f shell, its levels are less sure, since its structures and spins are r²SCAN's, and a hybrid too can misplace such a shell.", "Only the nearest neighbours are listed, so longer bonds may be left out.", "The remaining notes are on the crystal's structure and ground state.", "r²SCAN puts Cu's and Ag's filled d levels too high, so such a compound's gap is typically 0.8 to 1.5 eV too narrow, and can close."], "caution": "Some of these results are doubtful; see the notes after them.", "structure": {"cell": {"a": 3.284, "c": 18.951}, "sites": [["Ag", "3a", 0, 0, 0], ["In", "3b", 0, 0, 0.5], ["O", "6c", 0, 0, 0.11]], "relaxed_in": "r²SCAN", "starting_structure": "a measured one from the Crystallography Open Database"}, "values": {"host_band_gap_eV": 1.62, "stable_charges": [1, 0, -1], "transition_levels": [{"charges": "+1/0", "above_valence_band_eV": 0.1, "below_conduction_band_eV": 1.52}, {"charges": "0/-1", "above_valence_band_eV": 0.66, "below_conduction_band_eV": 0.96}]}, "ground_state": {"method": "r²SCAN", "program": "our DFT code", "energy_above_hull_meV_per_atom": 0, "magnetic_order": "none"}, "notes_on_the_results": {"notes": ["VASP then ran HSE06 on three of the defect's structures and on the perfect cell, with the atoms held. Those are the states that were stable in r²SCAN or might become so, and the hybrid hasn't tested any other charge. The valence-band top is the perfect cell's highest level, moved by r²SCAN's step from its k-point to the true top, and the gap of 1.6 eV is HSE06's by our DFT code.", "As the Fermi level rises through the gap, the defect's charge goes from +1 to 0, then −1. (+1/0) lies 0.10 eV above the valence-band top and 1.52 eV below the conduction-band bottom. (0/−1) lies 0.66 eV above the valence-band top and 0.96 eV below the conduction-band bottom.", "Counting from the valence-band top, the study from r²SCAN's energies, in the same gap, has (+1/0) at 0.74 eV; (0/−1) at 1.21 eV.", "At a charge of −1, with two unpaired electrons and 88% of the atoms' spin on one Ni, it has 6 O at 2.10 Å, where In had 6 O at 2.18 Å. At a charge of 0, with one unpaired electron and 75% of the atoms' spin on one Ni, it has 6 O at 1.95 to 2.13 Å, where In had 6 O at 2.18 Å. At a charge of +1, it has 6 O at 1.93 Å, where In had 6 O at 2.18 Å.", "The level (+1/0) lies so near the valence-band top that the charge +1 may not be stable."]}, "run_times": {"this_property": ["Our DFT code, r²SCAN single point (4 atoms, 196 k-points): 3 s on 4 vCPUs (AMD EPYC).", "Our DFT code, HSE06 single point with band energies (4 atoms, 256 k-points, bands at 3 k-points): 82 s on 16 vCPUs (Intel Xeon).", "Our DFT code, r²SCAN single point with band energies (4 atoms, 432 k-points, bands at 4 k-points): 4 s on 4 vCPUs (Intel Xeon).", "Our DFT code, r²SCAN DFPT Γ-point phonons, permittivity and Born charges with their ground state (4 atoms, 256 k-points, 256-point k-mesh for the field's response in a reduced basis): 5.4 min on 4 vCPUs (Intel Xeon).", "pydefect, finite-size charge corrections, 21 runs: 2 to 3 s each on 4 vCPUs (AMD EPYC), summing to 51 s.", "Its runs, timed or not, include those on the perfect crystal, and the semilocal search for the defect's structures."]}}